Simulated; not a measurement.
{"film": "amorphous InGaZnO₄ of low density (5.24 g/cm³)", "defect": "one added H", "series": "Added H atoms in amorphous InGaZnO₄ of low density (5.24 g/cm³), from site to site", "method": "Plane-wave PAW DFT in our DFT code, at the one k-point (¼, ¼, ¼) and at the film's own fixed lattice. r²SCAN found the structures, with the middle of a smooth cutoff at 330 eV in the searches and then at 540 eV. HSE06, DD-PBE0 and HISS are single points at those structures, at 510 eV. DD-PBE0 has 1/ε∞ = 0.307 of exact exchange, by the film's calculated ε∞, and HISS is a double range-separated hybrid. An even number of electrons was relaxed without spin, and then tested for a lower magnetic state in r²SCAN, but in the hybrids only at saddles with a narrow gap. \"HSE06, relaxed\" is no single point, but has each structure converged again in HSE06. At each charge DFT relaxed starting structures about the site, and for a full shell that stayed there a learned potential proposed more. The lowest form at the site was taken, which needn't be the lowest in the cell. Where hops were searched, it then settled, step by step, into any lower minimum that it reaches with its electrons kept, either over less than 0.2 eV or, if that minimum is no hop away, by a way no higher than its lowest hop. Values are for the settled form unless they say otherwise. H was searched throughout one sphere, of radius 3.5 Å about an O, so its forms lie at different places. At +1 it's a hydroxyl. At −1 it was searched as H⁻ on metal, and separately as a hydroxyl beside two electrons that metals trap within 4.2 Å of the H, and a level takes the lower of those in each method unless it says otherwise. That second search mostly began by drawing two metals together as the O between them made way. It had no learned potential, hops or settling, so how fast its form arises is unknown, and charge 0 wasn't started from it. A formation energy has the Fermi level at the conduction edge, counts O from ½O₂ and H from ½H₂ at rest, and has Kumagai and Oba's correction for a charge's images. A level (q/q′) is the Fermi level at which those charges tie. Levels are counted from the same method's conduction edge in the perfect cell, with its atoms at rest, so a negative one is in the gap and a positive one in the band. That edge is at Γ, from a 2×2×2 mesh. Electrons that spread over more than a quarter of the atoms are the band's, and give no value. Atoms' shares and charges, lengths and harmonic wavenumbers are r²SCAN's. A free energy adds the ideal gas and three modes for each atom that comes or goes, and no other change in the film's vibrations or edges. To see whether the glass itself had relaxed, each full shell's form was undone, with any missing O put back in the best of up to 25 holes. A form one hop away wasn't, and may include such a gain. It's the end of one of the lowest few hops, and others may end lower. In, Ga and Zn count as bonded to O within 2.65, 2.35 and 2.5 Å, and to H within 2.45, 2.2 and 2.25. A bond to O is broken or made if it passes that by 0.15 Å on both sides. Coordinates are in Å from the O, the vacant site, the H or the middle of two H.", "film's_making": "The film is modelled by 8 cubic, periodic and stoichiometric cells of 168 atoms, with no surface and no hydrogen of their own. A learned potential cooled each from a melt, at 10 K/ps from 1,900 to 700 K, in a swollen box that it then released, which left it less dense, with wider voids. r²SCAN relaxed the cells to zero pressure, though a cube keeps a shear stress of about 1 GPa, and aged them: it put a vacancy (neutral, and +2) or a proton at each O, or a hydride beside each metal atom, relaxed, undid that and relaxed again, and kept any form that was over 0.04 eV lower with no O–O or metal–metal bond. A wider search can still find lower ones. A sputtered or ALD film isn't made so, and its structure may differ.", "known_errors": "At 34 sites r²SCAN's search was repeated with twice the effort and another seed. Of their 60 forms, 49 kept their energy within 0.05 eV. Seven came out lower, by up to 0.4 eV (about 30% of r²SCAN's gap), and four higher, by up to 0.75. Forms in five compositions were relaxed again in cells eight times as large, in r²SCAN at the lower cutoff and with no new search. Some bare vacancies then gave their electrons to the band, and fell by 0.4 to 1.5 eV (30% of r²SCAN's gap or more), so the small cell can hold forms that a film wouldn't. They were all three neutral ones whose filled level lay within 0.3 eV of the conduction edge, three of 13 from there to 0.7, and seven of nine at +1 within 0.6, but none of 13 deeper forms. With electrons kept at the defect, 39 levels moved by 0.05 eV (root mean square; 4% of that gap), and 81 formation energies by 0.06, but 20 others, in which more than five atoms move over 0.5 Å, by 0.18 (15%). At the same structures, 16 r²SCAN levels differed in VASP by 0.04 eV, and 40 formation energies by 0.07 (root mean squares; 3 and 5% of the gap). From each method's conduction edge, 29 levels lay on average 0.57 eV higher in r²SCAN than in the RPA with G₀W₀'s edge, and 0.40 higher in HSE06 (19 and 14% of G₀W₀'s gap). DD-PBE0's and HISS's differed from the RPA's by 2 and 5% of it (root mean squares), though their gaps are 17% wider. Those tests were made before the hydroxyl was searched at −1. With about twice the starts its energy stayed within 0.05 eV at 17 of 24 sites, fell at six, by up to 0.3 eV (about 25% of r²SCAN's gap), and rose at one, by 0.4. A site then also starts from the whole cell's other minima, which lowered about one in eight, by a median of 0.3 eV and up to 1.2. Others may be missed by as much. In cells eight times as large, 20 forms with two electrons trapped beside one H were relaxed again too. Five of the nine whose filled level lay over r²SCAN's conduction edge or within 0.3 eV of it gave them to the band, but none of 11 deeper ones. With their electrons kept, their levels moved by 0.05 eV (root mean square; 3% of r²SCAN's gap). With the hydroxyl, 13 r²SCAN levels differed in VASP by 0.02 eV (2% of the gap), and 11 lay on average 0.57 eV over the RPA's, HSE06's 0.36 over, DD-PBE0's 0.04 under and HISS's 0.06 over (19, 12, 1 and 2% of G₀W₀'s gap). The correction for images puts its whole charge at the H, which by a model of two point charges lowers its level by about 0.02 eV.", "lab_check": "We found no measured thermodynamic level or formation energy of this defect in an amorphous film, so those and their trends with composition are unchecked. r²SCAN and HSE06 make H a shallow donor in crystalline ZnO, In₂O₃ and β-Ga₂O₃, as H or muonium is observed to be, while DD-PBE0 and HISS put its (+1/−1) level 0.3 eV under β-Ga₂O₃'s conduction edge. In dense amorphous InGaZnO₄ each method makes the lowest H⁺ stabler than the lowest H⁻ up to the conduction edge, in all eight cells, and in HSE06 no neutral atom was stable at any of 58 sites, as measured carriers and muons imply. A hydroxyl beside two trapped electrons, which was searched after that check, is stabler than the cell's lowest H⁺ at the edge in one of them in DD-PBE0 and HISS, and in none in r²SCAN or HSE06. With no bar set, H⁻'s filled level there (at the 50 or so sites where it stood out from the valence band) was on average 27% shallower in HSE06 than a measured state that grows with H but may be OH's, and 3 to 6% deeper in HISS and DD-PBE0. Five of hydrogen's harmonic wavenumbers in crystalline ZnO and In₂O₃ were 5.3% from measured ones in r²SCAN (root mean square, with the stretches' anharmonicity taken out), which just misses our bar of 5%. HSE06's gap of amorphous InGaZnO₄ is 21% under measured ones, and DD-PBE0's and HISS's are 8 to 9% over.", "cell": {"atoms": "In24 Ga24 Zn24 O96", "side_Å": 13.49, "film's_density_g/cm³": 5.24}, "site": "cell 6, site 162, an O that was chosen at random, apart from its cell's others", "cell's_gap_eV": {"r²SCAN": 1.4, "HSE06": 2.55, "DD-PBE0": 3.81, "HISS": 3.44, "HSE06, relaxed": 2.63}, "calculated_static_permittivity_in_the_correction": 10.0, "charges": [{"charge": "+1", "starting_structures": "49, of which 7 went to another place or bonding", "hydrogen_is": "a hydroxyl", "hydrogen": [{"nearest_O_Å": 0.966, "next_O_Å": 2.39, "between_those_O_Å": 2.86, "nearest_O's_metals": "Zn at 1.96 Å (4 O), In at 2.13 Å (5 O)", "Bader_charge_e": 0.6}], "from_the_chosen_site_Å": 1.26, "film's_change": {"furthest_move": "Zn by 0.80 Å", "move_over_0.5_Å": "1 Zn and 1 O", "bonds_broken": "2 Zn–O"}, "atoms_within_3.5_Å_xyz": "H 0.00 0.00 0.00; O 0.24 0.24 -0.90; O 0.52 -2.30 0.39; Zn -0.02 -1.30 -2.08; In -0.69 1.91 -1.84; Ga 2.15 -2.35 -0.41; Ga -0.81 -3.32 -0.23; Zn 3.37 0.51 -0.77", "H's_wavenumbers_cm⁻¹": [3762, 800, 624], "formation_energy_eV": {"r²SCAN": -0.9, "HSE06": -0.83, "DD-PBE0": -0.34, "HISS": -0.62, "HSE06, relaxed": -0.79}, "of_which_the_images'_correction_in_r²SCAN_eV": 0.14, "to_add_for_a_free_energy_eV": {"for its H, against 0.05 bar of H₂": {"100 °C": 0.44}}}, {"charge": "0", "searched_without": "any start from the hydroxyl beside trapped electrons, which with one electron may be a form too, and the lowest", "starting_structures": "2, of which 1 trapped their charge elsewhere in the film and 1 gave electrons to the conduction band", "no_form": "r²SCAN found none here, and the hybrids weren't tried."}, {"charge": "−1", "searched_as": "H⁻ on metal", "starting_structures": "45, of which 12 went to another place or bonding and 2 gave electrons to the conduction band", "hydrogen_is": "H on metal", "hydrogen": [{"nearest_O_Å": 2.68, "its_metals": "Ga at 1.63 Å (3 O), Zn at 1.75 Å (3 O)", "Bader_charge_e": -0.42}], "from_the_chosen_site_Å": 2.57, "film's_change": {"furthest_move": "O by 1.01 Å", "move_over_0.5_Å": "1 O", "bonds_broken": "1 Ga–O and 1 Zn–O", "bonds_made": "1 Ga–O"}, "atoms_within_3.5_Å_xyz": "H 0.00 0.00 0.00; Ga 0.33 -1.49 0.58; Zn 1.39 0.37 -0.99; O 0.49 -2.46 -0.95; O 2.02 1.85 -0.01; O 1.94 -1.46 1.43; O -1.09 -2.11 1.55; O -1.20 2.33 -1.14; O 0.68 0.90 -2.68; O -2.29 0.69 1.66; O -1.58 -1.06 -2.75; In -1.41 1.02 -2.85; Ga -2.68 -1.14 1.70; In -2.97 1.73 -0.11; O 3.12 -0.71 -1.31", "H's_wavenumbers_cm⁻¹": [1664, 1114, 646], "highest_filled_Kohn–Sham_level_with_over_8%_on_H,_where_near_or_over_the_valence_edge_eV": {"DD-PBE0": -3.93, "HISS": -3.57, "HSE06, relaxed": -2.72}, "formation_energy_eV": {"r²SCAN": 0.74, "HSE06": 0.59, "DD-PBE0": 0.06, "HISS": 0.21, "HSE06, relaxed": 0.54}, "of_which_the_images'_correction_in_r²SCAN_eV": 0.11, "to_add_for_a_free_energy_eV": {"for its H, against 0.05 bar of H₂": {"100 °C": 0.33, "250 °C": 0.45}}}, {"charge": "−1", "searched_as": "a hydroxyl beside two trapped electrons", "starting_structures": "95, of which 29 gave electrons to the conduction band, 14 went to another place or bonding and 6 trapped their charge elsewhere in the film, but the structure given came from a search of the whole cell, whose runs are in that one's record", "hydrogen_is": "a hydroxyl", "hydrogen": [{"nearest_O_Å": 0.963, "next_O_Å": 3.34, "between_those_O_Å": 3.56, "nearest_O's_metals": "Zn at 2.00 Å (3 O), In at 2.14 Å (5 O)", "Bader_charge_e": 0.58}], "trapped_electrons": {"of_the_highest_filled_level": "Ga with 3 O has 21% (and gains 0.70 e), Zn with 3 O has 19% (and gains 0.43 e)", "closest_of_those_metals": "Ga–Zn at 2.35 Å, against 2.93 in the perfect film"}, "from_the_chosen_site_Å": 1.35, "film's_change": {"furthest_move": "O by 2.69 Å", "move_over_0.5_Å": "8 O, 1 Ga, 2 Zn and 1 In", "bonds_broken": "1 In–O, 2 Ga–O and 2 Zn–O", "bonds_made": "3 Ga–O and 1 Zn–O"}, "atoms_within_3.5_Å_xyz": "H 0.00 0.00 0.00; O 0.27 0.04 -0.92; Zn -0.17 -1.57 -2.02; In -0.54 1.72 -1.96; O 0.65 3.21 0.66; O 0.90 -3.22 0.36; O 3.24 -1.08 0.24; Ga 2.33 -2.48 -0.51; Ga -0.74 -3.33 -0.57; O 1.40 2.43 -2.06; O -2.53 0.81 -2.25", "H's_wavenumbers_cm⁻¹": [3802, 821, 499], "trapped_electrons'_Kohn–Sham_level_eV": {"r²SCAN": -0.95, "HSE06": -1.64, "DD-PBE0": -2.75, "HISS": -2.24, "HSE06, relaxed": -1.64}, "formation_energy_eV": {"r²SCAN": -0.02, "HSE06": -0.27, "DD-PBE0": -0.76, "HISS": -0.53, "HSE06, relaxed": -0.31}, "of_which_the_images'_correction_in_r²SCAN_eV": 0.04}], "level_(+1/−1)_from_the_conduction_edge_eV": {"r²SCAN": 0.44, "HSE06": 0.28, "DD-PBE0": -0.21, "HISS": 0.05, "HSE06, relaxed": 0.24}, "that_level_with_each_form_at_−1_eV": {"searched as H⁻ on metal": {"r²SCAN": 0.82, "HSE06": 0.71, "DD-PBE0": 0.2, "HISS": 0.41, "HSE06, relaxed": 0.66}, "searched as a hydroxyl beside two trapped electrons": {"r²SCAN": 0.44, "HSE06": 0.28, "DD-PBE0": -0.21, "HISS": 0.05, "HSE06, relaxed": 0.24}}, "stable_charge_at_the_conduction_edge,_before_any_hop": {"r²SCAN": "+1", "HSE06": "+1", "DD-PBE0": "−1", "HISS": "+1", "HSE06, relaxed": "+1"}, "those_methods_agree_on_it": false, "notes": ["In the second form at −1, the film doesn't go back once the defect is undone, but in r²SCAN stays 2.42 eV over where it began."], "note_on_the_runs": "A run of rough relaxations has up to four, with the time of all and the steps of the longest.", "run_times": ["rough r²SCAN relaxations of a search, in our DFT code, 30 runs (168 to 169 atoms): 49 to 565 s each on 8 vCPUs (AMD EPYC).", "relaxations with a learned potential, and not DFT, 2 runs (169 atoms): 7 to 8 s each on one shared H100.", "r²SCAN relaxation and single point, in our DFT code, 4 runs (168 to 169 atoms): 252 to 345 s each on 8 vCPUs (AMD EPYC).", "single points in HSE06, DD-PBE0, HISS, with the search for lower states, in our DFT code, 3 runs (168 to 169 atoms): 39 to 50 s each on one H200.", "HSE06 relaxation and single point, in our DFT code, 3 runs (168 to 169 atoms): 21 to 30 s each on one H200.", "r²SCAN force constants by finite differences, in our DFT code, 3 runs (169 atoms): 358 to 1,387 s each on 8 vCPUs (AMD EPYC, Intel Xeon).", "the molecule H₂ in each method, in our DFT code (2 atoms): 47 s on one H200.", "rough r²SCAN relaxations of a search, in our DFT code, 26 runs (168 to 169 atoms): 409 to 2,957 s each on 4 vCPUs (AMD EPYC, Intel Xeon).", "single points in HSE06, DD-PBE0, HISS, with the search for lower states, in our DFT code (169 atoms): 53 s on one H100.", "HSE06 relaxation and single point, in our DFT code (169 atoms): 25 s on one H100.", "single points in r²SCAN, HSE06, DD-PBE0, HISS, with the search for lower states, in our DFT code (168 atoms): 127 s on one H200.", "single points in HSE06, with the search for lower states, in our DFT code (168 atoms): 37 s on one H200."]}